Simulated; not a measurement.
{"material": "amorphous Sb₂₄Te₇₆", "family": "infrared chalcogenide glasses", "design": {"base": "Te", "second": "Sb", "second_percent": 24, "third": null, "third_percent": 0, "fourth": null, "fourth_percent": 0}, "nominal_atomic_percent": {"Sb": 24.0, "Te": 76.0}, "method": "One cell of this glass. A learned potential (a NEP) made a melt of about 100 atoms at 1400 K. The DFT code then cooled it on r²SCAN+rVV10's own forces, from 1200 to 300 K at 14 K/ps under 0.3 GPa, at Γ, with large-core PAW datasets, a cutoff of 300 eV, a smearing of 0.15 eV, steps of 12 fs and a loose convergence of the electrons. It then relaxed the atoms and the volume at 0 K, with its usual datasets. One cell's values scatter about the glass's. The load was chosen to bring six trial glasses near their measured densities when a learned potential cooled them. So fast a quench leaves more disorder than a real glass has, and the composition may really crystallise or unmix. The DFT code calculated the cells in r²SCAN+rVV10 at Γ, without spin. A cell counts as relaxed if no force is over 0.15 eV/Å. A learned potential proposes how the ions follow a strain or a field, and directions in which it slides are pinned. That can leave one cell's modulus a fifth too high. The moduli are Voigt's averages, an upper bound. Neighbours are counted within 0.4 Å of the sum of their covalent radii but not across four-membered rings, and their means are over the atoms. The mean bond length averages each kind of bond's median. The formation energy is from the elements' crystals, in the same build and at the same cutoff but on their own k-meshes, with no correction. The electrons' responses are plain r²SCAN's. ε∞ and the Born charges are by perturbation theory, on a shifted 2×2×2 mesh. The spectrum is the DFT code's, of independent electrons on a 2×2×2 mesh, with the empty bands raised by HSE06's shift. Tauc's line is fitted where α is 100,000 to 400,000 per cm. The index is at 1550 nm, from that spectrum alone. The index leaves out the defects' absorption, below the Tauc gap or under 0.25 eV in r²SCAN. From that cut up to the foot of the range of Tauc's fit, or to 0.2 eV above the cut if that is higher, ε₂ is capped by a curve of Tauc's form, (1 − cut/E)², which is scaled to meet the spectrum there, so that ε₂ falls to zero with no step. That shape is a choice. The cut, and the share of ε₂ that the cap keeps, are the whole glass's. A nearly gapless cell's index can be a fifth from the others'. In plain r²SCAN this cell's gap is 0.59 eV at Γ, but 0.44 eV on the spectrum's mesh, so a gap at Γ overstates its band gap.", "check_against_measurements": "None of these values has been checked against measurements.", "atoms_in_the_cell": {"Sb": 24, "Te": 76}, "density_g_per_cm3": 5.745, "youngs_modulus_gpa": null, "mean_coordination": 2.44, "mean_bond_length_angstrom": 2.86, "formation_energy_ev_per_atom": 0.049, "static_dielectric_constant": 36.57, "refractive_index": 4.625, "tauc_gap_ev": 0.727, "bulk_modulus_gpa": null, "shear_modulus_gpa": null, "electronic_dielectric_constant": 18.689, "hse06_gap_between_levels_at_gamma_ev": 0.86, "failures": [], "structure_relaxed_by_dft": {"cubic_cell_side_angstrom": 15.394, "positions_angstrom": {"Sb": [[13.821, 14.061, 1.141], [3.816, 4.399, 11.39], [3.675, 9.502, 0.716], [6.485, 8.553, 13.223], [4.408, 6.065, 3.688], [7.532, 9.162, 2.195], [9.739, 1.976, 2.897], [12.144, 1.906, 6.278], [1.096, 4.435, 8.433], [9.192, 4.618, 10.493], [10.74, 4.57, 14.178], [0.086, 8.016, 11.033], [4.077, 11.677, 5.371], [13.808, 8.068, 14.918], [2.635, 15.176, 12.03], [0.486, 10.502, 4.624], [6.576, 14.182, 8.882], [8.252, 9.827, 6.655], [7.95, 1.188, 14.826], [12.026, 1.632, 11.313], [11.25, 9.513, 9.531], [6.702, 12.391, 14.997], [9.105, 11.217, 11.479], [7.004, 2.434, 6.799]], "Te": [[5.673, 11.141, 7.626], [3.873, 7.197, 11.674], [7.246, 0.125, 2.031], [0.71, 9.489, 13.513], [12.924, 12.732, 5.986], [11.732, 3.839, 4.056], [0.812, 0.684, 0.019], [4.557, 1.892, 4.545], [2.188, 3.553, 13.553], [5.153, 13.463, 11.323], [2.532, 12.747, 10.616], [5.363, 11.576, 1.975], [11.597, 0.027, 8.939], [2.712, 14.123, 3.248], [2.172, 7.264, 14.3], [3.047, 14.429, 14.782], [12.048, 11.672, 0.549], [9.369, 7.315, 8.786], [15.135, 0.052, 12.663], [11.244, 11.69, 4.023], [8.285, 3.901, 4.452], [5.656, 7.462, 0.826], [4.03, 4.844, 6.232], [1.654, 1.348, 2.796], [11.466, 0.299, 0.487], [9.382, 6.968, 2.537], [7.008, 7.782, 4.603], [10.491, 6.024, 6.593], [13.592, 9.756, 1.84], [12.139, 9.653, 13.352], [7.574, 15.183, 5.936], [1.579, 12.08, 6.625], [4.419, 7.385, 7.376], [14.583, 6.319, 4.585], [10.971, 8.539, 5.387], [13.334, 2.423, 0.249], [5.802, 3.559, 2.843], [8.96, 13.465, 1.242], [8.573, 3.797, 0.444], [4.282, 14.725, 7.248], [8.526, 10.275, 14.494], [5.769, 6.378, 9.533], [11.276, 13.698, 12.69], [9.664, 11.676, 8.555], [15.25, 4.275, 12.238], [8.486, 13.933, 11.895], [3.542, 1.469, 8.87], [4.482, 10.549, 13.566], [14.251, 2.58, 2.863], [0.826, 7.466, 6.578], [12.778, 7.352, 11.793], [0.611, 6.79, 2.292], [6.992, 9.632, 10.599], [11.644, 6.31, 0.877], [0.221, 3.023, 6.112], [13.095, 11.904, 10.834], [13.984, 14.028, 9.144], [13.571, 15.153, 4.636], [3.058, 9.14, 4.367], [12.027, 4.236, 10.132], [2.374, 4.69, 2.122], [0.824, 0.682, 7.44], [5.295, 1.828, 14.041], [1.01, 12.191, 2.262], [9.313, 2.064, 11.96], [14.133, 13.11, 13.872], [9.623, 2.945, 7.831], [6.356, 1.573, 9.697], [8.54, 11.831, 4.653], [10.279, 15.383, 5.088], [6.181, 4.261, 12.96], [15.263, 10.345, 9.484], [9.325, 6.508, 12.734], [15.361, 2.386, 10.096], [14.376, 6.329, 8.368], [12.912, 9.36, 7.263]]}}, "notes_on_the_results": {"why_null": "Values of youngs_modulus_gpa, bulk_modulus_gpa and shear_modulus_gpa that aren't known to be sound are left out."}, "run_times": ["melt and quench on a learned NEP in LAMMPS, and an anneal on PET-MAD-S 1.6, of which only 4 hot melts are used here, 6 runs (100 atoms): 1,044 to 1,622 s each on 4 vCPUs (AMD EPYC).", "r²SCAN+rVV10 dynamics in the DFT code, for one of a quench's four stages, 16 runs (100 atoms): 2,402 to 10,205 s each on 16 vCPUs (AMD EPYC, Intel Xeon).", "r²SCAN+rVV10 relaxation, 4 runs (100 atoms): 96 to 451 s each on 8 vCPUs (AMD EPYC, Intel Xeon).", "r²SCAN+rVV10 elastic constants in the DFT code, with the ions' moves proposed by the learned potential PET-MAD-S 1.6, 4 runs (100 atoms): 241 to 553 s each on 16 vCPUs (AMD EPYC, Intel Xeon).", "r²SCAN optical spectrum and HSE06 levels in the DFT code, 4 runs (100 atoms): 190 to 522 s each on 16 vCPUs (Intel Xeon).", "r²SCAN response to a field in the DFT code, 4 runs (100 atoms): 813 to 1,575 s each on 16 vCPUs (Intel Xeon).", "r²SCAN+rVV10 force constants in the DFT code, along moves proposed by the learned potential PET-MAD-S 1.6, 4 runs (100 atoms): 143 to 424 s each on 16 vCPUs (AMD EPYC, Intel Xeon)."]}